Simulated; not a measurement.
{"formula": "RbY3F10", "space_group": "P6_3mc", "property": "orbital make-up of the electronic states", "method": {"name": "r²SCAN, with Löwdin's projections of the states", "program": "our DFT code", "known_error": "In our tests on 61 crystals, our DFT code and VASP agreed within 0.05 eV on a centre and 1 point on a share nine times in ten, but another choice of orbitals often changes a share by 10 to 60% of itself, and typically moves a centre by 0.1 eV, or by 0.3 for an early metal's d and 0.7 for a metal's p."}, "notes": ["Our DFT code projects the states on free atoms' orbitals, made orthogonal by Löwdin's method, and our own script averages over energy, so counts and shares are approximate.", "A shell's centre is the mean energy of the middle 80% of its filled states, over all its element's atoms, and its marks are the means around their 10% and 90% points. Its count includes its share of the bonds, so a formally empty shell has one too.", "What a shell has below the lowest energy that is counted, as in the 2s bands of N, O and F, is left out, so its count can be short.", "Energies are from the valence-band top, and states are counted down to −12 eV, or −17 for Rb 4p. A shell may have gaps between its marks, so its centre is a mean and needn't be a level. Weight in a distant band can pull a mark far out, and the centre too.", "The shares of the highest filled and the lowest empty state are means over any states that are degenerate with them. Those within 0.3 eV can differ, since a flatter band nearby can outweigh that state.", "The rest of the states lies in shells that aren't named, such as most elements' outer s, or in no orbital, as between the atoms. At the lowest empty state it is so large that the named shells are a poor description. Most metals' empty p shells aren't projected on, so their neighbours' counts and shares take in part of that weight.", "The d shell of Y is wide enough to take in part of the neighbours' states, so its weight in the filled states can be too high.", "These states are calculated without spin–orbit coupling, which would split Rb 4p.", "The remaining notes are on the crystal's structure and ground state.", "The gap of a halide in r²SCAN is typically 25 to 35% too narrow, by our tests."], "structure": {"cell": {"a": 8.194, "c": 13.383}, "sites": [["Rb", "2a", 0, 0, 0], ["Rb", "2b", "1/3", "2/3", 0.2423], ["Y", "6c", 0.1742, 0.8258, 0.7486], ["Y", "6c", 0.4941, 0.5059, 0.9882], ["F", "2b", "1/3", "2/3", 0.0327], ["F", "2b", "1/3", "2/3", 0.6997], ["F", "6c", 0.1103, 0.8897, 0.2808], ["F", "6c", 0.184, 0.816, 0.9243], ["F", "6c", 0.2222, 0.7778, 0.451], ["F", "6c", 0.4801, 0.5199, 0.8135], ["F", "12d", 0.0036, 0.3384, 0.6185]], "relaxed_in": "r²SCAN", "starting_structure": "a measured one from the Crystallography Open Database"}, "values": {"filled_shells": {"Rb 4p": {"electrons_per_atom": 6.0, "centre_eV": -6.36, "lower_mark_eV": -6.5, "upper_mark_eV": -5.9}, "Y 4d": {"electrons_per_atom": 0.9, "centre_eV": -2.13, "lower_mark_eV": -2.9, "upper_mark_eV": -1.0}, "F 2p": {"electrons_per_atom": 5.6, "centre_eV": -1.31, "lower_mark_eV": -2.7, "upper_mark_eV": -0.2}}, "shares_within_0.3_eV_of_the_valence_band_top_percent": {"F 2p": 98, "Y 4d": 1, "the rest": 1}, "shares_within_0.3_eV_of_the_conduction_band_bottom_percent": {"Y 4d": 65, "F 2p": 10, "the rest": 25}, "shares_of_the_highest_filled_state_percent": {"F 2p": 99}, "shares_of_the_lowest_empty_state_percent": {"Y 4d": 44, "F 2p": 8, "the rest": 48}}, "ground_state": {"method": "r²SCAN", "program": "our DFT code", "energy_above_hull_meV_per_atom": 0, "magnetic_order": "none"}, "notes_on_the_results": {"notes": ["The highest energy at which Rb 4p holds most of the states is −6.21 eV, and the next band begins 3.05 eV above that."]}, "run_times": {"this_property": ["Our DFT code, r²SCAN single point with density of states (56 atoms, 48 k-points, 320-point k-mesh for the density of states): 3.5 min on 16 vCPUs (Intel Xeon)."]}}